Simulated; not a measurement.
{"formula": "Ga3AlAs4", "space_group": "P-43m", "property": "electronic permittivity and Born charges", "method": {"name": "HSE06 perturbation theory, with the ions held, on the structure from r²SCAN", "program": "dft", "known_error": "In our tests of HSE06 on 19 crystals without moments, the electronic permittivity was typically 2% from the measured one, and at worst 35% too low."}, "notes": ["Those differ slightly, which adds to the error of any difference between the runs, and can by itself fail a check.", "The indices and the reflectance, at normal incidence, hold well below the gap and above the vibrations, and the polarisability is by Clausius and Mossotti's relation.", "Tensors have x along a and y in the plane of a and b, and a Born tensor is that of the atom at its site's listed position, with a row for each direction of the field.", "The structure's stability wasn't tested in HSE06.", "The remaining notes are on the crystal's structure and ground state.", "The gap in r²SCAN is typically 20 to 30% too narrow, by our tests."], "caution": "Some of these results are doubtful; see the notes after them.", "structure": {"cell": {"a": 5.671}, "sites": [["Ga", "3c", 0, 0.5, 0.5], ["Al", "1a", 0, 0, 0], ["As", "4e", 0.2498, 0.2498, 0.2498]], "relaxed_in": "r²SCAN", "starting_structure": "an ordered model of a disordered alloy, made by putting other elements into a structure from the Materials Project or the Crystallography Open Database and relaxing it with the learned potential PET-OMat"}, "values": {"electronic_permittivity": 10.1, "refractive_index": 3.18, "principal_refractive_indices": [3.18, 3.18, 3.18], "birefringence": 0.0, "reflectance_below_the_gap": 0.272, "electronic_polarisability_Å3_per_formula_unit": 32.8, "electronic_permittivity_tensor": [[10.1, 0, 0], [0, 10.1, 0], [0, 0, 10.1]], "born_charges_e": [{"site": "Ga", "mean": 2.22, "tensor": [[2.28, 0, 0], [0, 2.19, 0], [0, 0, 2.19]]}, {"site": "Al", "mean": 2.0}, {"site": "As", "mean": -2.17, "tensor": [[-2.17, 0.02, 0.02], [0.02, -2.17, 0.02], [0.02, 0.02, -2.17]]}]}, "ground_state": {"method": "r²SCAN", "program": "dft", "energy_above_hull_meV_per_atom": 3, "magnetic_order": "none"}, "notes_on_the_results": {"notes": ["Where the gap without exact exchange is narrow or closed, as it is here, HSE06's electronic permittivity can be far off."]}, "run_times": {"this_property": ["HSE06 single point (8 atoms, 54 k-points): 15 s on 16 vCPUs (AMD EPYC).", "HSE06 DFPT permittivity and Born charges with their ground state (8 atoms, 54 k-points): 2.2 min on 16 vCPUs (AMD EPYC).", "HSE06 DFPT permittivity and Born charges with their ground state (8 atoms, 256 k-points, 800-point non-uniform k-mesh for the field's response in a reduced basis, 3×3×3 k-mesh for the exact exchange in that response): 9.1 min on 32 vCPUs (AMD EPYC).", "r²SCAN DFPT permittivity and Born charges with their ground state (8 atoms, 54 k-points): 35 s on 4 vCPUs (AMD EPYC).", "r²SCAN DFPT permittivity and Born charges with their ground state (8 atoms, 128 k-points, 432-point k-mesh for the density and further k-points of its own for the field's response): 56 s on 4 vCPUs (AMD EPYC).", "Together these used 5.6 vCPU-hours."]}}